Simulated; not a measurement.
{"formula": "Mg3HgSe4", "space_group": "Pmn2_1", "property": "Seebeck coefficient against doping and temperature", "of": {"carriers": "electrons"}, "method": {"name": "Boltzmann equation at a constant relaxation time, on HSE06's bands with spin–orbit coupling, as our own script fitted them to its levels and r²SCAN's", "program": "The DFT code and BoltzTraP2 26.3.1", "known_error": "In our only tests with gaps over 1 eV in r²SCAN, on three oxides and TiCoSb, whose gaps reach 2.2 eV, it fell short of all 14 measured coefficients, typically by a third. Our checks add no k-points between the lines that a note describes, so a value can occasionally be off by several times what they show, above all where many bands cross near an edge, as in a supercell."}, "notes": ["Each mass is that of one parabolic band with as many electrons and the same conductivity or Seebeck coefficient.", "The values without an axis are for grains of all orientations side by side.", "While one sign of carrier conducts, the coefficient depends on how the relaxation time changes with energy, and not on its length. The second set of values has scattering in proportion to the density of states, which in doped crystals missed measurements by more, nearly always falling short, and sometimes had the wrong sign.", "The highest power factor is sought among the dopings of 10¹⁷ to 10²¹ per cm³ that give the coefficient the carriers' own sign, and leave the Fermi level within 0.5 eV of the gap.", "Doping only moves the Fermi level in the static crystal's bands, which is crude at 10²¹ per cm³. Phonon drag and polarons are left out, and whether the crystal can be so doped or so heated isn't calculated.", "The remaining notes are on the crystal's structure and ground state.", "The gap in r²SCAN+rVV10 is typically 20 to 30% too narrow, by our tests."], "caution": "Some of these results are doubtful; see the notes after them.", "structure": {"cell": {"a": 8.466, "b": 7.33, "c": 6.896}, "sites": [["Mg", "2a", 0, 0.1674, 0], ["Mg", "4b", 0.2496, 0.3337, 0.4996], ["Hg", "2a", 0, 0.833, 0.5028], ["Se", "2a", 0, 0.1767, 0.372], ["Se", "2a", 0, 0.8342, 0.8905], ["Se", "4b", 0.2425, 0.3378, 0.8718]], "relaxed_in": "r²SCAN+rVV10", "starting_structure": "a calculated one from the Alexandria database"}, "values": {"net_doping_per_cm3": [1e+18, 1e+19, 1e+20, 1e+21], "seebeck_coefficient_microvolt_per_K": {"300 K": [-290, -118, -31, null], "600 K": [-380, -192, -62, null], "900 K": [-435, -243, -90, null]}, "seebeck_coefficient_with_scattering_by_density_of_states_microvolt_per_K": {"300 K": [-244, -81, -11, null], "600 K": [-328, -144, -24, null], "900 K": [-378, -187, -40, null]}, "seebeck_coefficient_by_axis_microvolt_per_K": {"a": {"300 K": [-290, -119, -32, null], "600 K": [-381, -194, -64, null], "900 K": [-438, -246, -96, null]}, "b": {"300 K": [-289, -117, -29, null], "600 K": [-378, -191, -58, null], "900 K": [-432, -240, -83, null]}, "c": {"300 K": [-290, -118, -31, null], "600 K": [-380, -192, -62, null], "900 K": [-435, -243, -90, null]}}, "conductivity_over_relaxation_time_1e18_per_ohm_m_s": {"300 K": [0.13, 1.3, 10, null], "600 K": [0.13, 1.2, 9.9, null], "900 K": [0.12, 1.1, 9.5, null]}, "conductivity_over_relaxation_time_by_axis_1e18_per_ohm_m_s": {"a": {"300 K": [0.14, 1.4, 11, null], "600 K": [0.14, 1.3, 11, null], "900 K": [0.13, 1.3, 11, null]}, "b": {"300 K": [0.12, 1.1, 8.6, null], "600 K": [0.11, 1.1, 8.4, null], "900 K": [0.1, 0.99, 7.9, null]}, "c": {"300 K": [0.14, 1.3, 11, null], "600 K": [0.13, 1.3, 10, null], "900 K": [0.12, 1.2, 9.9, null]}}, "fermi_level_above_the_conduction_band_bottom_eV": {"300 K": [-0.02, 0.07, 0.33, null], "600 K": [-0.1, 0.04, 0.32, null], "900 K": [-0.2, 0.0, 0.31, null]}, "conductivity_mass_in_electron_masses": {"300 K": [0.21, 0.22, 0.28, null], "600 K": [0.22, 0.23, 0.28, null], "900 K": [0.24, 0.25, 0.3, null]}, "seebeck_mass_in_electron_masses": {"300 K": [0.2, 0.2, 0.22, null], "600 K": [0.21, 0.21, 0.23, null], "900 K": [0.21, 0.21, 0.23, null]}, "highest_power_factor_over_relaxation_time_1e10_W_per_m_K2_s": {"300 K": 1.8, "600 K": 4.9, "900 K": 8.6}, "doping_at_that_power_factor_per_cm3": {"300 K": 8e+18, "600 K": 2e+19, "900 K": 4e+19}, "seebeck_coefficient_at_that_power_factor_microvolt_per_K": {"300 K": -132, "600 K": -136, "900 K": -140}, "gap_of_these_bands_eV": 2.46}, "ground_state": {"method": "r²SCAN+rVV10", "program": "dft", "energy_above_hull_meV_per_atom": 30, "magnetic_order": "none"}, "notes_on_the_results": {"notes": ["The bands are r²SCAN's, corrected by a fit to HSE06's own levels at 35 k-points. Near the edges the fit misses a point that is left out of it by about 2 meV, on average.", "The bands have a gap of 2.46 eV, against a gap of 2.05 eV in r²SCAN with spin–orbit coupling.", "Within 0.3 eV of their bottom, the conduction bands have minima at Γ (one valley).", "The sums count the calculated bands' states within 1.2 eV of the band edges, with BoltzTraP2's limit on the Fermi function's argument (fd._FD_XMAX) set to 60. For the second set, our script finds the mean squared velocity at each energy in bins of 0.005 meV, on up to eight randomly shifted k-meshes.", "BoltzTraP2 interpolated the bands from 313 k-points that symmetry leaves distinct, and misses further points near the edges by about 1 meV. The crystal's lattice planes lie up to 8.5 Å apart, so each k-point near a band edge was put on a line of 12 across the zone, at right angles to those planes. As a check, the sums were repeated with lines of half as many, and with a Fourier series that is smoother from one line to the next, each time with other random shifts. That changes the given tables of Seebeck coefficients and conductivities by 5% or less, with a coefficient's size taken as at least 86 μV/K and at most 500.", "A null Seebeck coefficient at one doping is where the Fermi level would lie over 0.5 eV beyond the gap, which wasn't calculated."]}, "run_times": {"this_property": ["r²SCAN single point, 2 runs (16 atoms): 12 s (24 k-points) and 42 s (96 k-points) on 4 vCPUs (AMD EPYC).", "r²SCAN single point with band energies (16 atoms, 24 k-points, bands at 54 k-points): 20 s on 16 vCPUs (AMD EPYC).", "r²SCAN single point with band energies (16 atoms, 24 k-points, bands at 9 k-points): 24 s on 4 vCPUs (AMD EPYC).", "r²SCAN+SOC single point with band energies, 6 runs (16 atoms, 24 k-points): from 19 s (bands at 5 k-points) to 89 s (bands at 65 k-points) on 16 vCPUs (AMD EPYC), summing to 4.2 min.", "Gaussian-process model of a hybrid's correction to the bands, 3 runs: 1 to 2 s each on 4 vCPUs (AMD EPYC), summing to 4 s.", "HSE06+SOC single point with band energies, 4 runs (16 atoms, 8 k-points, light settings): from 1.7 min (bands at 6 k-points) to 2.6 min (bands at 9 k-points) on 32 vCPUs (AMD EPYC), summing to 8.6 min.", "r²SCAN+SOC single point with band energies, 4 runs (16 atoms, 24 k-points): from 2.7 min (bands at 55 k-points) to 5.1 min (bands at 54 k-points) on 16 vCPUs (Intel Xeon), summing to 14 min.", "BoltzTraP2, band interpolation and Boltzmann transport, 3 runs (16 atoms, 24 bands): from 25 s to 39 s (both of those: 313 irreducible k-points) on 4 vCPUs (AMD EPYC), summing to 1.7 min.", "BoltzTraP2, band interpolation and search for valleys (16 atoms, 24 bands, 100 irreducible k-points): 9 s on 4 vCPUs (AMD EPYC).", "Together these used 9.7 vCPU-hours."]}}